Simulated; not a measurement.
{"material": "amorphous SiO₂/largely crystalline HfO₂ with an oxide layer of 75% Al and 25% Sr", "family": "dipole layers between amorphous silica and largely crystalline hafnia", "design": {"dopant": "Al", "codopant": "Sr", "share": 25}, "added_cations_1e14_per_cm2": {"Al": 5.44, "Sr": 1.81}, "method": "Learned potentials made this structure. NEP89 quenched the two films, and PET-MAD relaxed them, and then, with every mass set to 25 u, melted the middle of the stack at 5000 K, held it at 3200 K for 4.5 ps, cooled it to 1400 K in 9 ps and then to 100 K, and relaxed it. r²SCAN at 500 eV (PAW, Γ point, dipole correction) then relaxed it for up to 12 steps, towards 0.12 eV/Å. Atoms tagged 0 stayed where the potentials put them, and those tagged 2 moved as one body. The undoped stacks' and crystalline oxides' values were calculated beforehand in the DFT code, with the same PAW files. A threshold shift is the vacuum step of a blank, which is the same stack with a layer of HfO₂, less this stack's.", "check_against_measurements": "This method missed its check: for six elements, differences between mean shifts were 0.32 V off, where 0.25 was allowed and predicting no change gives 0.44. That supports a large change's direction, and not its size. The other quantities are unchecked. Measured with Al alone, in other stacks: +40 mV for each 10¹⁴/cm² (Suarez-Segovia et al., IEEE Electron Device Letters), and +0.12 V for 0.56 nm of its oxide (Zheng et al., IEEE Transactions on Electron Devices, 2022). Measured with Sr alone, in other stacks: the most negative of five caps of unknown dose (Kirsch et al., Applied Physics Letters, 2008), whose shifts were 0.25 to 0.6 V in size (Sivasubramani et al., VLSI Symposium 2007).", "limits": "There is no silicon channel, gate metal or fixed charge, and the layer was put at the interface by hand. The potentials have no explicit long-range electrostatics. PET-MAD's energies favour large dipoles more than r²SCAN's do, so it probably exaggerates differences between layers. The slab's free faces can set its gap. The melt's height is fixed by an assumed volume for each oxide, which the added thickness mostly repeats.", "note": "This is one small glass. Its step scatters from glass to glass by 0.6 to 1.2 V, depending on the layer, so only the mean of many is a prediction. A state's shares are as the DFT code divides it among the atoms, and another division would give other shares.", "zero_of_the_shifts": "The blank only adds HfO₂ to HfO₂, which should shift nothing, yet its vacuum step lies 0.26 ± 0.05 V from that of the stack with no layer, for an unknown cause. So the zero of these shifts is unsure by about that much, and those from the blank were mostly more negative than the measured ones. This layer's mean shift is negative from the blank and positive from the stack with no layer, so the calculation doesn't show which way it moves a threshold.", "threshold_shift_of_all_cells_V": {"mean": -0.218, "standard_error": 0.081, "cells": 128, "mean_from_the_stack_with_no_layer": 0.046}, "r2SCAN": {"vacuum_step_hafnia_less_silica_eV": -1.726, "slab_gap_eV": 3.318, "highest_filled_state_shares": {"Si": 0.04, "O": 0.95, "Hf": 0.0, "Sr": 0.01, "Al": 0.0}, "lowest_empty_state_shares": {"Si": 0.0, "O": 0.47, "Hf": 0.53, "Sr": 0.0, "Al": 0.0}, "threshold_shift_V": 0.183, "largest_force_left_eV_per_angstrom": 0.055, "dopants": {"Al": {"effective_coordination_number": 3.76, "oxygen_bond_angstrom": 1.756, "share_of_its_oxygens_on_Si": 0.29, "share_of_its_oxygens_on_Hf": 0.67}, "Sr": {"effective_coordination_number": 5.6, "oxygen_bond_angstrom": 2.584, "share_of_its_oxygens_on_Si": 0.45, "share_of_its_oxygens_on_Hf": 0.55}}, "Si_O_Si_bridges": 44, "oxygens_on_one_Si": 8, "O_O_bonds": 0}, "structure_from_the_learned_potentials": {"cell_angstrom": [10.5, 10.5, 29.0], "elements": "Si O Si Si Si O O O O Si O O Si O O O O O Si O O Si O O Si Si O Si O Si O O O O Si O O Si O Si O O O Si Si O Si Si Si O Si O O O Si O O O O O O O O Si O O O O O Si O O Hf O Hf O O O O O O Hf O O O Hf Hf O Hf O O Hf Hf Hf O O Hf O Hf O O Hf Hf Hf O Hf O O O Hf O O Hf Hf Hf O O O O O O Hf O O Hf O O O O O O O O O O Hf O O Hf Hf O O O O Sr O Al Al O O O Al O O Sr Al O O O Al O Al O", "tags": "0000100111000100000111001101100111011011100001101100001110011011110010002212121222122121222221112111211221222211221221211221112222211111121111111111111111111111111", "positions_angstrom": [[8.664, 9.329, 6.436], [10.185, 8.838, 6.375], [7.684, 6.596, 6.289], [7.259, 2.282, 8.714], [7.503, 7.955, 11.93], [2.057, 10.131, 6.357], [5.978, 1.662, 7.921], [2.461, 5.245, 14.242], [4.204, 7.266, 12.493], [2.805, 2.394, 9.275], [9.453, 3.037, 5.442], [3.985, 9.291, 7.832], [4.941, 5.082, 6.462], [9.906, 10.174, 9.949], [10.035, 4.465, 7.691], [1.264, 8.725, 8.42], [8.048, 9.364, 7.956], [1.68, 3.224, 8.488], [7.469, 8.053, 8.755], [4.096, 9.792, 12.994], [3.672, 7.321, 9.864], [3.994, 8.298, 13.735], [6.226, 5.941, 5.946], [8.746, 0.332, 5.825], [5.264, 4.37, 9.38], [3.976, 6.382, 11.163], [8.416, 2.32, 7.599], [9.159, 0.914, 10.671], [4.191, 3.188, 9.5], [5.539, 1.998, 6.375], [4.389, 0.881, 6.105], [0.668, 6.451, 12.688], [10.466, 7.493, 10.252], [7.775, 1.339, 9.902], [3.386, 0.126, 7.146], [2.149, 2.292, 10.766], [2.799, 5.361, 11.573], [2.026, 5.938, 6.309], [8.593, 0.729, 12.187], [5.242, 10.045, 11.809], [6.769, 3.732, 9.304], [6.88, 1.986, 5.452], [7.811, 8.13, 5.687], [4.512, 8.522, 9.133], [0.859, 4.606, 8.605], [10.077, 2.254, 10.758], [0.819, 3.207, 11.078], [1.22, 8.806, 6.799], [1.745, 5.228, 12.824], [5.236, 5.376, 10.681], [9.922, 4.499, 6.062], [8.8, 5.603, 5.666], [1.813, 5.718, 7.91], [5.887, 7.891, 8.614], [9.969, 6.81, 11.633], [0.627, 4.595, 10.198], [6.853, 6.582, 12.448], [4.932, 5.23, 8.065], [3.539, 5.602, 5.843], [1.487, 9.397, 11.229], [1.0, 3.768, 12.597], [0.9, 5.006, 5.546], [4.803, 9.595, 10.33], [0.632, 8.99, 9.963], [7.745, 8.037, 10.32], [9.024, 5.541, 11.397], [4.967, 3.49, 6.151], [1.839, 7.519, 6.056], [2.537, 8.212, 14.472], [8.409, 1.913, 6.028], [7.998, 6.759, 7.903], [3.024, 1.074, 8.39], [6.213, 5.227, 22.032], [7.324, 3.477, 21.742], [7.509, 0.245, 18.516], [10.046, 10.475, 21.544], [2.572, 3.068, 15.914], [7.655, 1.728, 23.556], [0.108, 3.461, 17.444], [4.846, 1.724, 23.508], [10.045, 3.47, 21.54], [3.548, 10.474, 23.131], [6.163, 9.57, 19.4], [2.076, 10.474, 21.739], [7.326, 10.479, 21.742], [1.125, 6.845, 18.631], [0.961, 1.724, 22.021], [5.799, 5.066, 19.882], [0.963, 8.724, 22.024], [2.404, 8.725, 23.554], [2.404, 1.727, 23.547], [8.801, 3.474, 23.129], [0.963, 5.223, 22.022], [6.468, 3.47, 18.69], [8.678, 3.513, 15.541], [6.702, 1.516, 14.211], [6.214, 8.728, 22.03], [9.704, 6.698, 17.884], [10.228, 3.308, 19.428], [4.712, 5.684, 15.875], [4.797, 10.477, 21.548], [2.944, 4.994, 16.18], [0.892, 1.934, 16.164], [8.8, 10.477, 23.131], [7.657, 5.225, 23.558], [2.843, 10.165, 17.138], [10.098, 1.725, 23.5], [4.847, 5.226, 23.507], [2.075, 6.974, 21.74], [6.21, 1.728, 22.031], [2.01, 8.375, 17.275], [6.54, 7.824, 17.013], [3.549, 6.973, 23.132], [3.546, 3.474, 23.131], [0.078, 10.464, 19.37], [10.044, 6.973, 21.54], [4.847, 8.724, 23.504], [0.942, 1.77, 19.97], [2.404, 5.224, 23.553], [10.27, 8.425, 15.498], [6.066, 1.636, 19.817], [8.803, 6.975, 23.132], [7.657, 8.731, 23.558], [2.159, 0.531, 15.395], [3.871, 4.673, 19.733], [4.398, 3.475, 18.391], [4.796, 6.975, 21.547], [10.099, 5.222, 23.497], [4.796, 3.475, 21.549], [2.076, 3.476, 21.736], [10.099, 8.72, 23.5], [1.284, 6.139, 16.486], [0.924, 8.61, 19.784], [7.058, 1.92, 17.378], [2.981, 5.884, 18.448], [8.738, 8.119, 16.738], [8.453, 4.087, 18.903], [7.325, 6.978, 21.748], [8.028, 1.659, 15.579], [8.862, 4.84, 16.948], [0.972, 0.594, 17.658], [9.902, 1.113, 15.131], [9.02, 1.366, 19.271], [9.067, 9.413, 18.396], [4.177, 1.496, 14.389], [5.548, 1.11, 11.897], [5.912, 9.174, 16.065], [7.094, 1.746, 12.48], [3.433, 0.21, 18.916], [6.805, 4.772, 17.189], [0.843, 5.085, 19.81], [1.377, 7.729, 15.71], [4.681, 10.353, 16.365], [8.104, 6.376, 15.78], [0.303, 9.8, 13.342], [6.303, 6.225, 16.278], [7.532, 10.039, 16.376], [6.562, 9.205, 12.311], [5.256, 8.235, 14.74], [4.891, 0.217, 19.769], [9.079, 8.003, 12.456], [7.464, 5.051, 11.911], [7.167, 3.449, 12.268]]}, "structure_after_r2SCAN": {"cell_angstrom": [10.5, 10.5, 29.0], "elements": "Si O Si Si Si O O O O Si O O Si O O O O O Si O O Si O O Si Si O Si O Si O O O O Si O O Si O Si O O O Si Si O Si Si Si O Si O O O Si O O O O O O O O Si O O O O O Si O O Hf O Hf O O O O O O Hf O O O Hf Hf O Hf O O Hf Hf Hf O O Hf O Hf O O Hf Hf Hf O Hf O O O Hf O O Hf Hf Hf O O O O O O Hf O O Hf O O O O O O O O O O Hf O O Hf Hf O O O O Sr O Al Al O O O Al O O Sr Al O O O Al O Al O", "tags": "0000100111000100000111001101100111011011100001101100001110011011110010002212121222122121222221112111211221222211221221211221112222211111121111111111111111111111111", "positions_angstrom": [[8.664, 9.329, 6.436], [10.185, 8.838, 6.375], [7.684, 6.596, 6.289], [7.259, 2.282, 8.714], [7.572, 7.972, 11.918], [2.057, 10.131, 6.357], [5.978, 1.662, 7.921], [2.594, 5.248, 14.152], [4.298, 7.251, 12.39], [2.814, 2.398, 9.269], [9.453, 3.037, 5.442], [3.985, 9.291, 7.832], [4.941, 5.082, 6.462], [9.944, 10.163, 9.96], [10.035, 4.465, 7.691], [1.264, 8.725, 8.42], [8.048, 9.364, 7.956], [1.68, 3.224, 8.488], [7.469, 8.053, 8.755], [4.194, 9.771, 12.947], [3.661, 7.314, 9.816], [4.137, 8.259, 13.641], [6.226, 5.941, 5.946], [8.746, 0.332, 5.825], [5.281, 4.362, 9.365], [3.999, 6.365, 11.093], [8.416, 2.32, 7.599], [9.202, 0.917, 10.657], [4.205, 3.184, 9.49], [5.539, 1.998, 6.375], [4.389, 0.881, 6.105], [0.722, 6.45, 12.688], [10.526, 7.496, 10.273], [7.797, 1.341, 9.901], [3.386, 0.126, 7.146], [2.17, 2.303, 10.764], [2.817, 5.356, 11.502], [2.026, 5.938, 6.309], [8.652, 0.766, 12.173], [5.319, 10.061, 11.763], [6.786, 3.736, 9.281], [6.88, 1.986, 5.452], [7.811, 8.13, 5.687], [4.512, 8.522, 9.133], [0.859, 4.606, 8.605], [10.102, 2.266, 10.706], [0.835, 3.216, 11.06], [1.22, 8.806, 6.799], [1.802, 5.221, 12.778], [5.271, 5.377, 10.653], [9.922, 4.499, 6.062], [8.8, 5.603, 5.666], [1.813, 5.718, 7.91], [5.887, 7.891, 8.614], [10.012, 6.811, 11.64], [0.632, 4.607, 10.194], [6.911, 6.614, 12.463], [4.932, 5.23, 8.065], [3.539, 5.602, 5.843], [1.611, 9.404, 11.149], [1.024, 3.778, 12.58], [0.9, 5.006, 5.546], [4.841, 9.602, 10.306], [0.674, 8.988, 9.953], [7.792, 8.011, 10.307], [9.06, 5.552, 11.402], [4.967, 3.49, 6.151], [1.839, 7.519, 6.056], [2.686, 8.136, 14.367], [8.409, 1.913, 6.028], [7.998, 6.759, 7.903], [3.024, 1.074, 8.39], [6.5, 5.011, 21.811], [7.612, 3.261, 21.52], [7.77, 0.057, 18.329], [10.333, 10.259, 21.323], [2.826, 2.96, 15.716], [7.942, 1.512, 23.334], [0.421, 3.3, 17.27], [5.133, 1.509, 23.286], [10.332, 3.254, 21.318], [3.836, 10.258, 22.909], [6.417, 9.35, 19.178], [2.364, 10.258, 21.517], [7.613, 10.263, 21.521], [1.368, 6.628, 18.469], [1.248, 1.508, 21.8], [6.078, 4.844, 19.663], [1.25, 8.508, 21.802], [2.692, 8.51, 23.332], [2.691, 1.511, 23.326], [9.088, 3.259, 22.907], [1.25, 5.007, 21.801], [6.773, 3.269, 18.466], [9.018, 3.283, 15.373], [6.868, 1.493, 14.133], [6.501, 8.513, 21.809], [9.938, 6.516, 17.756], [10.503, 3.086, 19.225], [4.996, 5.458, 15.66], [5.084, 10.261, 21.326], [3.202, 4.861, 16.045], [1.156, 1.777, 15.975], [9.087, 10.261, 22.909], [7.944, 5.01, 23.336], [3.088, 9.984, 16.989], [10.386, 1.51, 23.279], [5.134, 5.01, 23.285], [2.362, 6.758, 21.518], [6.498, 1.512, 21.81], [2.295, 8.175, 17.134], [6.793, 7.596, 16.801], [3.836, 6.758, 22.91], [3.834, 3.258, 22.909], [0.34, 10.257, 19.165], [10.331, 6.758, 21.319], [5.134, 8.508, 23.282], [1.223, 1.56, 19.764], [2.691, 5.008, 23.331], [10.505, 8.258, 15.403], [6.347, 1.409, 19.597], [9.09, 6.759, 22.91], [7.944, 8.515, 23.336], [2.448, 0.402, 15.248], [4.159, 4.423, 19.517], [4.692, 3.237, 18.177], [5.083, 6.759, 21.326], [10.386, 5.007, 23.276], [5.083, 3.259, 21.327], [2.363, 3.26, 21.514], [10.386, 8.504, 23.278], [1.479, 5.958, 16.384], [1.185, 8.41, 19.588], [7.398, 1.733, 17.182], [3.253, 5.619, 18.217], [8.966, 7.912, 16.594], [8.74, 3.882, 18.698], [7.612, 6.762, 21.526], [8.309, 1.449, 15.374], [9.173, 4.642, 16.752], [1.225, 0.424, 17.462], [10.199, 0.906, 14.947], [9.289, 1.174, 19.093], [9.311, 9.218, 18.233], [4.429, 1.472, 14.336], [5.602, 1.13, 11.863], [6.146, 8.996, 15.938], [7.164, 1.781, 12.397], [3.65, 0.024, 18.775], [7.098, 4.554, 16.971], [1.138, 4.864, 19.616], [1.589, 7.538, 15.599], [4.964, 10.202, 16.315], [8.395, 6.162, 15.583], [0.651, 9.677, 13.327], [6.59, 5.995, 16.055], [7.786, 9.839, 16.183], [6.653, 9.249, 12.259], [5.404, 8.146, 14.615], [5.149, -0.004, 19.552], [9.142, 8.018, 12.451], [7.493, 5.086, 11.908], [7.168, 3.486, 12.227]]}, "run_times": ["melt and quench of 2 cells with the learned potential PET-MAD, 64 runs (163 atoms): 3,071 to 5,896 s each on 4 vCPUs (AMD EPYC, Intel Xeon).", "r²SCAN relaxation, 128 runs (163 atoms): 116 to 960 s each on 16 vCPUs (AMD EPYC, Intel Xeon).", "HSE06 single point, 4 runs (163 atoms): 497 to 855 s each on 16 vCPUs (AMD EPYC, Intel Xeon)."]}